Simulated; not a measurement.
{"series": "A molecule breaks one of a surface atom's bonds (the etchant: HF; the proton's relay: none; the surface: Si₀.₅Ge₀.₅(100)-(2×1), with one F on each dimer atom; the site: 2; the atom's end groups: F; the atom's bonds to the solid: 3; the kind of bond: one to the solid)", "what_changes": "the bond", "about": "These values are gathered from the members' own records, and the series may have further members that aren't given here. A pair of members is compared in the methods that have both. The methods disagree on it if two put it in opposite orders, each by more than any stated margin, and it's otherwise too close to tell if one is within that margin. Signs are counted likewise. A percentage is null where the mean size is within the margin. Agreement between methods doesn't show that they're right.", "quantities": [{"quantity": "the barrier from the lowest earlier minimum on the surface to the saddle, in eV", "methods_and_checks": ["Plane-wave PAW DFT on slabs in VASP 6.6.1, with no zero-point terms. A learned potential proposed the structures, r²SCAN+rVV10 converged them, and any other method is a single point on those. Where 17 saddles from the same search were set against experiments, mostly for small molecules on silicon and metals, r²SCAN+rVV10's energy from the gas was off by 0.38 eV on average (70% of their mean size), and too low in 16. Against seven measured activation energies of eliminations from silanes, halodisilanes and germanes in the gas, r²SCAN+rVV10 with zero-point terms was off by 0.18 eV on average (8%), and missed our mark on the changes between like reactions (0.28 eV off, or about 100% of their mean size). On those molecules ωB97M-V (7%) and CCSD(T) (5%) met our marks. The highest step of one atom's removal didn't predict the measured activation energies of eight whole etches of Si and SiO₂, and missed our mark. Three of those, all by halogens or their atoms, had a stage for which no path to a stable product was found, and the other five were off by 0.8 eV on average (about 80%). These checks, and any counts of repeated searches, are from calculations in our DFT code, another code. The quickest 26 of 28 steps that were searched afresh in both codes had the same sort of outcome, though in one a search found only a part of the path. Their r²SCAN+rVV10 barriers and other energies differed by a mean 0.018 eV (under 2%), and by at most 0.05 eV but for two reaction energies (0.13 and 0.28 eV), whose searches probably found different products. The other 2 weren't compared. RPBE has no dispersion term, so can put a state that dispersion binds, as it does a large adsorbed molecule, far too high. The methods' agreement is therefore also counted without it. A value “on a cluster” is a hybrid's on the slab, corrected to the named method on a cluster that is cut from it, and so isn't independent of that hybrid's."], "members": [{"member": "to *Ge (a back bond)", "note": "Its own record lists a doubt.", "r²SCAN+rVV10": 1.54, "HSE06-D3(BJ)": 1.66, "rev-vdW-DF2": 1.48, "RPBE": 1.55, "ωB97M-V on a cluster": 1.68}, {"member": "to *Si (a back bond)", "note": "Its own record lists a doubt.", "r²SCAN+rVV10": 1.65, "HSE06-D3(BJ)": 1.75, "rev-vdW-DF2": 1.6, "RPBE": 1.61, "ωB97M-V on a cluster": 1.8}], "agreement": {"margin": 0.03, "all methods but RPBE and ωB97M-V on a cluster": {"on_each_member's_sign": {"agree": 2, "disagree": 0}, "on_each_pair's_order": {"agree": 1, "disagree": 0}}, "all methods": {"on_each_member's_sign": {"agree": 2, "disagree": 0}, "on_each_pair's_order": {"agree": 1, "disagree": 0}}, "HSE06-D3(BJ) against r²SCAN+rVV10": {"on_each_member's_sign": {"agree": 2, "disagree": 0}, "on_each_pair's_order": {"agree": 1, "disagree": 0}, "mean_difference": 0.11, "mean_absolute_difference_as_percent_of_the_mean_size": 6.9, "mean_absolute_difference_in_changes_between_members_as_percent_of_their_mean_size": 18.2}, "rev-vdW-DF2 against r²SCAN+rVV10": {"on_each_member's_sign": {"agree": 2, "disagree": 0}, "on_each_pair's_order": {"agree": 1, "disagree": 0}, "mean_difference": -0.055, "mean_absolute_difference_as_percent_of_the_mean_size": 3.4, "mean_absolute_difference_in_changes_between_members_as_percent_of_their_mean_size": 9.1}, "RPBE against r²SCAN+rVV10": {"on_each_member's_sign": {"agree": 2, "disagree": 0}, "on_each_pair's_order": {"agree": 1, "disagree": 0}, "mean_difference": -0.015, "mean_absolute_difference_as_percent_of_the_mean_size": 1.6, "mean_absolute_difference_in_changes_between_members_as_percent_of_their_mean_size": 45.5}, "ωB97M-V on a cluster against r²SCAN+rVV10": {"on_each_member's_sign": {"agree": 2, "disagree": 0}, "on_each_pair's_order": {"agree": 1, "disagree": 0}, "mean_difference": 0.145, "mean_absolute_difference_as_percent_of_the_mean_size": 9.1, "mean_absolute_difference_in_changes_between_members_as_percent_of_their_mean_size": 9.1}}}, {"quantity": "the largest rise on the whole way from the reactants to the products, any desorption included, in eV", "methods_and_checks": ["Plane-wave PAW DFT on slabs in VASP 6.6.1, with no zero-point terms. A learned potential proposed the structures, r²SCAN+rVV10 converged them, and any other method is a single point on those. Where 17 saddles from the same search were set against experiments, mostly for small molecules on silicon and metals, r²SCAN+rVV10's energy from the gas was off by 0.38 eV on average (70% of their mean size), and too low in 16. Against seven measured activation energies of eliminations from silanes, halodisilanes and germanes in the gas, r²SCAN+rVV10 with zero-point terms was off by 0.18 eV on average (8%), and missed our mark on the changes between like reactions (0.28 eV off, or about 100% of their mean size). On those molecules ωB97M-V (7%) and CCSD(T) (5%) met our marks. The highest step of one atom's removal didn't predict the measured activation energies of eight whole etches of Si and SiO₂, and missed our mark. Three of those, all by halogens or their atoms, had a stage for which no path to a stable product was found, and the other five were off by 0.8 eV on average (about 80%). These checks, and any counts of repeated searches, are from calculations in our DFT code, another code. The quickest 26 of 28 steps that were searched afresh in both codes had the same sort of outcome, though in one a search found only a part of the path. Their r²SCAN+rVV10 barriers and other energies differed by a mean 0.018 eV (under 2%), and by at most 0.05 eV but for two reaction energies (0.13 and 0.28 eV), whose searches probably found different products. The other 2 weren't compared. RPBE has no dispersion term, so can put a state that dispersion binds, as it does a large adsorbed molecule, far too high. The methods' agreement is therefore also counted without it. A value “on a cluster” is a hybrid's on the slab, corrected to the named method on a cluster that is cut from it, and so isn't independent of that hybrid's."], "members": [{"member": "to *Ge (a back bond)", "note": "Its own record lists a doubt.", "r²SCAN+rVV10": 1.54, "HSE06-D3(BJ)": 1.66, "rev-vdW-DF2": 1.48, "RPBE": 1.55, "ωB97M-V on a cluster": 1.68}, {"member": "to *Si (a back bond)", "note": "Its own record lists a doubt.", "r²SCAN+rVV10": 1.65, "HSE06-D3(BJ)": 1.75, "rev-vdW-DF2": 1.6, "RPBE": 1.61, "ωB97M-V on a cluster": 1.8}], "agreement": {"margin": 0.03, "all methods but RPBE and ωB97M-V on a cluster": {"on_each_member's_sign": {"agree": 2, "disagree": 0}, "on_each_pair's_order": {"agree": 1, "disagree": 0}}, "all methods": {"on_each_member's_sign": {"agree": 2, "disagree": 0}, "on_each_pair's_order": {"agree": 1, "disagree": 0}}, "HSE06-D3(BJ) against r²SCAN+rVV10": {"on_each_member's_sign": {"agree": 2, "disagree": 0}, "on_each_pair's_order": {"agree": 1, "disagree": 0}, "mean_difference": 0.11, "mean_absolute_difference_as_percent_of_the_mean_size": 6.9, "mean_absolute_difference_in_changes_between_members_as_percent_of_their_mean_size": 18.2}, "rev-vdW-DF2 against r²SCAN+rVV10": {"on_each_member's_sign": {"agree": 2, "disagree": 0}, "on_each_pair's_order": {"agree": 1, "disagree": 0}, "mean_difference": -0.055, "mean_absolute_difference_as_percent_of_the_mean_size": 3.4, "mean_absolute_difference_in_changes_between_members_as_percent_of_their_mean_size": 9.1}, "RPBE against r²SCAN+rVV10": {"on_each_member's_sign": {"agree": 2, "disagree": 0}, "on_each_pair's_order": {"agree": 1, "disagree": 0}, "mean_difference": -0.015, "mean_absolute_difference_as_percent_of_the_mean_size": 1.6, "mean_absolute_difference_in_changes_between_members_as_percent_of_their_mean_size": 45.5}, "ωB97M-V on a cluster against r²SCAN+rVV10": {"on_each_member's_sign": {"agree": 2, "disagree": 0}, "on_each_pair's_order": {"agree": 1, "disagree": 0}, "mean_difference": 0.145, "mean_absolute_difference_as_percent_of_the_mean_size": 9.1, "mean_absolute_difference_in_changes_between_members_as_percent_of_their_mean_size": 9.1}}}, {"quantity": "the saddle's energy from the gas, in eV", "methods_and_checks": ["Plane-wave PAW DFT on slabs in VASP 6.6.1, with no zero-point terms. A learned potential proposed the structures, r²SCAN+rVV10 converged them, and any other method is a single point on those. Where 17 saddles from the same search were set against experiments, mostly for small molecules on silicon and metals, r²SCAN+rVV10's energy from the gas was off by 0.38 eV on average (70% of their mean size), and too low in 16. Against seven measured activation energies of eliminations from silanes, halodisilanes and germanes in the gas, r²SCAN+rVV10 with zero-point terms was off by 0.18 eV on average (8%), and missed our mark on the changes between like reactions (0.28 eV off, or about 100% of their mean size). On those molecules ωB97M-V (7%) and CCSD(T) (5%) met our marks. The highest step of one atom's removal didn't predict the measured activation energies of eight whole etches of Si and SiO₂, and missed our mark. Three of those, all by halogens or their atoms, had a stage for which no path to a stable product was found, and the other five were off by 0.8 eV on average (about 80%). These checks, and any counts of repeated searches, are from calculations in our DFT code, another code. The quickest 26 of 28 steps that were searched afresh in both codes had the same sort of outcome, though in one a search found only a part of the path. Their r²SCAN+rVV10 barriers and other energies differed by a mean 0.018 eV (under 2%), and by at most 0.05 eV but for two reaction energies (0.13 and 0.28 eV), whose searches probably found different products. The other 2 weren't compared. RPBE has no dispersion term, so can put a state that dispersion binds, as it does a large adsorbed molecule, far too high. The methods' agreement is therefore also counted without it. A value “on a cluster” is a hybrid's on the slab, corrected to the named method on a cluster that is cut from it, and so isn't independent of that hybrid's."], "members": [{"member": "to *Ge (a back bond)", "note": "Its own record lists a doubt.", "r²SCAN+rVV10": 0.97, "HSE06-D3(BJ)": 1.2, "rev-vdW-DF2": 0.99, "RPBE": 1.41, "ωB97M-V on a cluster": 1.2}, {"member": "to *Si (a back bond)", "note": "Its own record lists a doubt.", "r²SCAN+rVV10": 1.06, "HSE06-D3(BJ)": 1.28, "rev-vdW-DF2": 1.08, "RPBE": 1.49, "ωB97M-V on a cluster": 1.3}], "agreement": {"margin": 0.03, "all methods but RPBE and ωB97M-V on a cluster": {"on_each_member's_sign": {"agree": 2, "disagree": 0}, "on_each_pair's_order": {"agree": 1, "disagree": 0}}, "all methods": {"on_each_member's_sign": {"agree": 2, "disagree": 0}, "on_each_pair's_order": {"agree": 1, "disagree": 0}}, "HSE06-D3(BJ) against r²SCAN+rVV10": {"on_each_member's_sign": {"agree": 2, "disagree": 0}, "on_each_pair's_order": {"agree": 1, "disagree": 0}, "mean_difference": 0.225, "mean_absolute_difference_as_percent_of_the_mean_size": 22.2, "mean_absolute_difference_in_changes_between_members_as_percent_of_their_mean_size": 11.1}, "rev-vdW-DF2 against r²SCAN+rVV10": {"on_each_member's_sign": {"agree": 2, "disagree": 0}, "on_each_pair's_order": {"agree": 1, "disagree": 0}, "mean_difference": 0.02, "mean_absolute_difference_as_percent_of_the_mean_size": 2.0, "mean_absolute_difference_in_changes_between_members_as_percent_of_their_mean_size": 0.0}, "RPBE against r²SCAN+rVV10": {"on_each_member's_sign": {"agree": 2, "disagree": 0}, "on_each_pair's_order": {"agree": 1, "disagree": 0}, "mean_difference": 0.435, "mean_absolute_difference_as_percent_of_the_mean_size": 42.9, "mean_absolute_difference_in_changes_between_members_as_percent_of_their_mean_size": 11.1}, "ωB97M-V on a cluster against r²SCAN+rVV10": {"on_each_member's_sign": {"agree": 2, "disagree": 0}, "on_each_pair's_order": {"agree": 1, "disagree": 0}, "mean_difference": 0.235, "mean_absolute_difference_as_percent_of_the_mean_size": 23.2, "mean_absolute_difference_in_changes_between_members_as_percent_of_their_mean_size": 11.1}}}, {"quantity": "the adsorption energy, in eV", "methods_and_checks": ["Plane-wave PAW DFT on slabs in VASP 6.6.1, with no zero-point terms. A learned potential proposed the structures, r²SCAN+rVV10 converged them, and any other method is a single point on those. Where 17 saddles from the same search were set against experiments, mostly for small molecules on silicon and metals, r²SCAN+rVV10's energy from the gas was off by 0.38 eV on average (70% of their mean size), and too low in 16. Against seven measured activation energies of eliminations from silanes, halodisilanes and germanes in the gas, r²SCAN+rVV10 with zero-point terms was off by 0.18 eV on average (8%), and missed our mark on the changes between like reactions (0.28 eV off, or about 100% of their mean size). On those molecules ωB97M-V (7%) and CCSD(T) (5%) met our marks. The highest step of one atom's removal didn't predict the measured activation energies of eight whole etches of Si and SiO₂, and missed our mark. Three of those, all by halogens or their atoms, had a stage for which no path to a stable product was found, and the other five were off by 0.8 eV on average (about 80%). These checks, and any counts of repeated searches, are from calculations in our DFT code, another code. The quickest 26 of 28 steps that were searched afresh in both codes had the same sort of outcome, though in one a search found only a part of the path. Their r²SCAN+rVV10 barriers and other energies differed by a mean 0.018 eV (under 2%), and by at most 0.05 eV but for two reaction energies (0.13 and 0.28 eV), whose searches probably found different products. The other 2 weren't compared. RPBE has no dispersion term, so can put a state that dispersion binds, as it does a large adsorbed molecule, far too high. The methods' agreement is therefore also counted without it. A value “on a cluster” is a hybrid's on the slab, corrected to the named method on a cluster that is cut from it, and so isn't independent of that hybrid's."], "members": [{"member": "to *Ge (a back bond)", "note": "Its own record lists a doubt.", "r²SCAN+rVV10": -0.57, "HSE06-D3(BJ)": -0.46, "rev-vdW-DF2": -0.49, "RPBE": -0.14, "ωB97M-V on a cluster": -0.48}, {"member": "to *Si (a back bond)", "note": "Its own record lists a doubt.", "r²SCAN+rVV10": -0.6, "HSE06-D3(BJ)": -0.47, "rev-vdW-DF2": -0.52, "RPBE": -0.12, "ωB97M-V on a cluster": -0.5}], "agreement": {"margin": 0.03, "all methods but RPBE and ωB97M-V on a cluster": {"on_each_member's_sign": {"agree": 2, "disagree": 0}, "on_each_pair's_order": {"agree": 0, "disagree": 0, "too_close_to_tell": 1}}, "all methods": {"on_each_member's_sign": {"agree": 2, "disagree": 0}, "on_each_pair's_order": {"agree": 0, "disagree": 0, "too_close_to_tell": 1}}, "HSE06-D3(BJ) against r²SCAN+rVV10": {"on_each_member's_sign": {"agree": 2, "disagree": 0}, "on_each_pair's_order": {"agree": 0, "disagree": 0, "too_close_to_tell": 1}, "mean_difference": 0.12, "mean_absolute_difference_as_percent_of_the_mean_size": 20.5, "mean_absolute_difference_in_changes_between_members_as_percent_of_their_mean_size": 66.7}, "rev-vdW-DF2 against r²SCAN+rVV10": {"on_each_member's_sign": {"agree": 2, "disagree": 0}, "on_each_pair's_order": {"agree": 0, "disagree": 0, "too_close_to_tell": 1}, "mean_difference": 0.08, "mean_absolute_difference_as_percent_of_the_mean_size": 13.7, "mean_absolute_difference_in_changes_between_members_as_percent_of_their_mean_size": 0.0}, "RPBE against r²SCAN+rVV10": {"on_each_member's_sign": {"agree": 2, "disagree": 0}, "on_each_pair's_order": {"agree": 0, "disagree": 0, "too_close_to_tell": 1}, "mean_difference": 0.455, "mean_absolute_difference_as_percent_of_the_mean_size": 77.8, "mean_absolute_difference_in_changes_between_members_as_percent_of_their_mean_size": 166.7}, "ωB97M-V on a cluster against r²SCAN+rVV10": {"on_each_member's_sign": {"agree": 2, "disagree": 0}, "on_each_pair's_order": {"agree": 0, "disagree": 0, "too_close_to_tell": 1}, "mean_difference": 0.095, "mean_absolute_difference_as_percent_of_the_mean_size": 16.2, "mean_absolute_difference_in_changes_between_members_as_percent_of_their_mean_size": 33.3}}}, {"quantity": "the reaction energy, in eV", "methods_and_checks": ["Plane-wave PAW DFT on slabs in VASP 6.6.1, with no zero-point terms. A learned potential proposed the structures, r²SCAN+rVV10 converged them, and any other method is a single point on those. Where 17 saddles from the same search were set against experiments, mostly for small molecules on silicon and metals, r²SCAN+rVV10's energy from the gas was off by 0.38 eV on average (70% of their mean size), and too low in 16. Against seven measured activation energies of eliminations from silanes, halodisilanes and germanes in the gas, r²SCAN+rVV10 with zero-point terms was off by 0.18 eV on average (8%), and missed our mark on the changes between like reactions (0.28 eV off, or about 100% of their mean size). On those molecules ωB97M-V (7%) and CCSD(T) (5%) met our marks. The highest step of one atom's removal didn't predict the measured activation energies of eight whole etches of Si and SiO₂, and missed our mark. Three of those, all by halogens or their atoms, had a stage for which no path to a stable product was found, and the other five were off by 0.8 eV on average (about 80%). These checks, and any counts of repeated searches, are from calculations in our DFT code, another code. The quickest 26 of 28 steps that were searched afresh in both codes had the same sort of outcome, though in one a search found only a part of the path. Their r²SCAN+rVV10 barriers and other energies differed by a mean 0.018 eV (under 2%), and by at most 0.05 eV but for two reaction energies (0.13 and 0.28 eV), whose searches probably found different products. The other 2 weren't compared. RPBE has no dispersion term, so can put a state that dispersion binds, as it does a large adsorbed molecule, far too high. The methods' agreement is therefore also counted without it. A value “on a cluster” is a hybrid's on the slab, corrected to the named method on a cluster that is cut from it, and so isn't independent of that hybrid's."], "members": [{"member": "to *Ge (a back bond)", "note": "Its own record lists a doubt.", "r²SCAN+rVV10": -0.67, "HSE06-D3(BJ)": -0.43, "rev-vdW-DF2": -0.48, "RPBE": -0.07, "ωB97M-V on a cluster": -0.61}, {"member": "to *Si (a back bond)", "note": "Its own record lists a doubt.", "r²SCAN+rVV10": -0.93, "HSE06-D3(BJ)": -0.68, "rev-vdW-DF2": -0.78, "RPBE": -0.41, "ωB97M-V on a cluster": -0.91}], "agreement": {"margin": 0.03, "all methods but RPBE and ωB97M-V on a cluster": {"on_each_member's_sign": {"agree": 2, "disagree": 0}, "on_each_pair's_order": {"agree": 1, "disagree": 0}}, "all methods": {"on_each_member's_sign": {"agree": 2, "disagree": 0}, "on_each_pair's_order": {"agree": 1, "disagree": 0}}, "HSE06-D3(BJ) against r²SCAN+rVV10": {"on_each_member's_sign": {"agree": 2, "disagree": 0}, "on_each_pair's_order": {"agree": 1, "disagree": 0}, "mean_difference": 0.245, "mean_absolute_difference_as_percent_of_the_mean_size": 30.6, "mean_absolute_difference_in_changes_between_members_as_percent_of_their_mean_size": 3.8}, "rev-vdW-DF2 against r²SCAN+rVV10": {"on_each_member's_sign": {"agree": 2, "disagree": 0}, "on_each_pair's_order": {"agree": 1, "disagree": 0}, "mean_difference": 0.17, "mean_absolute_difference_as_percent_of_the_mean_size": 21.3, "mean_absolute_difference_in_changes_between_members_as_percent_of_their_mean_size": 15.4}, "RPBE against r²SCAN+rVV10": {"on_each_member's_sign": {"agree": 2, "disagree": 0}, "on_each_pair's_order": {"agree": 1, "disagree": 0}, "mean_difference": 0.56, "mean_absolute_difference_as_percent_of_the_mean_size": 70.0, "mean_absolute_difference_in_changes_between_members_as_percent_of_their_mean_size": 30.8}, "ωB97M-V on a cluster against r²SCAN+rVV10": {"on_each_member's_sign": {"agree": 2, "disagree": 0}, "on_each_pair's_order": {"agree": 1, "disagree": 0}, "mean_difference": 0.04, "mean_absolute_difference_as_percent_of_the_mean_size": 5.0, "mean_absolute_difference_in_changes_between_members_as_percent_of_their_mean_size": 15.4}}}]}